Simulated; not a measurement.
{"formula": "Ba8PdGa2", "space_group": "C2/m", "property": "magnetic ground state among collinear orders", "method": {"name": "r²SCAN+rVV10", "program": "dft", "known_error": "On metals with no moment on V to Ni or in an f shell in our tests, it told rightly whether a magnet has a net moment or is an antiferromagnet in 4 of 7, gave moments to 7 of 18 that have no magnetic order, and made weak magnets' moments several times too large. Its competing phases and elements may have used any of our builds. Put on one zero, their energies agreed within 0.13 meV per atom in nine of ten, but about one magnetic run in fifty ended in another state."}, "notes": ["The moments are spins alone, and a site's is that within a sphere whose radius is about 0.4 of its atom's shortest bond.", "A label such as Ba1 counts that element's sites, in the structure's order.", "r²SCAN+rVV10 can give a metal moments that are too large, or that the real one lacks, and can choose the wrong order."], "caution": "Some of these results are doubtful; see the notes after them.", "values": {"magnetic_order": "ferrimagnetic", "kind_of_order_is_decided_in_this_method": false, "net_moment_μB_per_formula_unit": 0.5, "magnetisation_T": 0.011, "site_moments_μB": {"Ba1": [0.03, 0.01], "Ba4": [0.03, -0.03], "Ga": [0.18, -0.13]}, "spin_polarisation_at_fermi_level_percent": -9, "list_of_orders": [{"order": "parallel spins on Ga with the smaller Ga opposed", "energy_meV_per_magnetic_atom": -25}, {"order": "weak moments", "energy_meV_per_magnetic_atom": -17.2}, {"order": "parallel spins (no moment on Ga)", "energy_meV_per_magnetic_atom": -15.9}, {"order": "weak moments (0.1 μB on Ga)", "energy_meV_per_magnetic_atom": -4.8}, {"order": "parallel spins (0.1 μB on Ga)", "energy_meV_per_magnetic_atom": 0}, {"order": "spins opposed in all of the Ga–Ga pairs at 4.52 Å, half at 7.08 Å, half at 7.18 Å and all at 9.18 Å", "energy_meV_per_magnetic_atom": 9.3}]}, "structure": {"cell": {"a": 26.002, "b": 4.503, "c": 9.139, "beta": 90.74}, "sites": [["Ba", "4i", 0.1171, 0, 0.5213], ["Ba", "4i", 0.1214, 0, 0.9941], ["Ba", "4i", 0.2499, 0, 0.2611], ["Ba", "4i", 0.4862, 0, 0.7638], ["Pd", "2a", 0, 0, 0], ["Ga", "4i", 0.3482, 0, 0.7349]], "relaxed_in": "r²SCAN+rVV10", "starting_structure": "a calculated one from the Alexandria database"}, "ground_state": {"method": "r²SCAN+rVV10", "program": "dft", "energy_above_hull_meV_per_atom": 38}, "notes_on_the_results": {"notes": ["By their coarse meshes of k-points, the list's energies can be several meV off.", "The polarisation is averaged over about 0.1 eV, and is negative since it favours the minority spin.", "The magnetic order is undecided, since a rougher run with opposed spins, which are slight within the atomic spheres, ended near or below parallel spins and wasn't followed up. The values are for the lowest of the other states. Spins are parallel out to 4.50 Å, and opposed in all of the Ga–Ga pairs at 7.00 Å and in all at 7.43 Å.", "This is the lowest state, but for one that is told of below, found from 12 collinear starts. The list's distances and energies, per Ga, are from rougher runs with fewer k-points, on the structure relaxed from parallel spins. With the two compared states relaxed and with the full k-points, the best other state whose large spins aren't parallel (spins opposed in none of the pairs at 4.52 Å, none at 7.08 Å, all at 7.18 Å and none at 9.18 Å) lies 5.9 meV per Ga higher. The list leaves out further states, from −18.1 up. One rougher run, whose opposed spins are slight within the atomic spheres, ended 19.3 meV per Ga below parallel spins, and isn't counted among the other states. So parallel spins may lead by less or not at all.", "In its magnetic order, a distortion shifts atoms by up to 0.02 Å, which is averaged out in the structure that is given."]}}